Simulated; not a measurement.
{"material": "Pm-3m HoRh(111) on P2₁/c MoO₂(010)", "family": "joints between two conductors", "design": {"substrate": "MoO2", "film": "HoRh", "fit": 1}, "method": "One abrupt interface between two stoichiometric slabs in vacuum, at 0 K, with the film strained to the substrate. Each crystal was relaxed beforehand in r²SCAN+rVV10 in VASP. The learned potential PET-MAD ranked its faces and endings, and with D3 chose the arrangement, and but for a ferromagnet set the film's thinning and inner displacements and each slab's far face, which DFT holds as they are. r²SCAN+rVV10 in our DFT code (PAW, 480 eV, dipole correction) relaxed up to 6 Å on each side of the interface, and the same atoms of each slab alone, for up to three pairs of endings. The values are those of the pair with the highest work of separation less what its two cuts cost in the potential.", "check_against_measurements": {"summary": "The works were compared with published values for 30 pairs. The 6 pairs of solid elements, whose values rest on estimated surface energies, were 0.27 J/m² off (root mean square), but the 24 of a metal on a carbide, nitride or boride, mostly measured as liquid drops and then raised by 28% (the median by which the solid metals' calculated surface energies exceed their liquids' measured surface tensions), were 1.3 J/m² too high on average, and their differences hardly beat predicting none (1.15 against 1.26 J/m²). The work functions of 41 faces, nearly all of elements, were 0.31 eV off, and 0.11 eV too low on average. Works between other compounds, and the distance, are unchecked. About a fifth of the library was added after this comparison: most of its magnets, ordered alloys and semimetals, every crystal of over 24 atoms, and those with Pr, Nd or a noble gas.", "properties": {"work of separation": {"bar": "missed, with an error in a change of 1.18 J/m², against a bar of 0.45 and 1.44 for predicting no change", "least_change_taken_as_resolved": "1.45 J/m²"}, "contact potential": {"bar": "missed, with an error in a change of 0.41 eV, against a bar of 0.30 and 0.82 for predicting no change", "least_change_taken_as_resolved": "0.45 eV"}}}, "known_limit": "Where our DFT code holds a lanthanide's 4f shell in the core, it uses pslibrary's PAW files with an added f projector. That projector was set by agreement with VASP, so a repeat in VASP isn't wholly independent. Where a line on other endings gives only their values, their warnings weren't printed. Such an ending may have a field, charge in its bands, next to no gap or rearranged atoms, as about half of those in a test of junctions did.", "warnings": ["The 4f electrons of Ho are held in the core, as for a trivalent atom.", "Nothing tests whether the two crystals would react, or whether this interface could be grown. Other faces, endings or oxygen contents can give very different values."], "substrate": {"formula": "MoO2", "space_group": "P2_1/c", "lattice_lengths_A": [5.534, 4.865, 5.636], "face": "(010)", "cells_in_the_ending": 1, "outer_planes_before_relaxing": "O₂, Mo₂ at 1.1 Å, O₂ at 2.1 Å, O₂ at 2.5 Å", "bare_work_function_eV": 6.1}, "film": {"formula": "HoRh", "space_group": "Pm-3m", "lattice_lengths_A": [3.374, 3.374, 3.374], "face": "(111)", "cells_in_the_ending": 1, "outer_planes_before_relaxing": "Rh, Ho at 1.0 Å, Rh at 1.9 Å, Ho at 2.9 Å", "bare_work_function_eV": 4.02}, "fit": "4 cells of HoRh(111) on 3 of MoO₂(010), with [1-10] along [201], in 80.9 Å² and 138 atoms; the film is strained by +2.4% and +0.2% in the plane and −1.1% along its normal", "values": {"work_of_separation_J_per_m2": 2.45, "shortest_distance_across_A": 2.07, "contact_potential_eV": -2.08}, "standard_errors": {}, "definitions": {"work_of_separation_J_per_m2": "The energy to part the interface into two relaxed slabs, with the film still strained.", "shortest_distance_across_A": "The shortest distance between an atom of the substrate and one of the film.", "contact_potential_eV": "The film's work function less the substrate's, on the bare faces that join."}, "search": ["the learned potential PET-MAD, with D3's dispersion, relaxed 32 placings of 2 pairs of endings, and has a work of separation of 2.07 J/m² for this one", "MoO₂ ends, before relaxing and in one cell of its face, in O₂, Mo₂ at 1.1 Å, O₂ at 2.1 Å, O₂ at 2.5 Å", "HoRh ends, before relaxing and in one cell of its face, in Rh, Ho at 1.0 Å, Rh at 1.9 Å, Ho at 2.9 Å", "the potential has no spin, and was given Y in place of Ho"], "other_endings": ["in the same DFT with HoRh ending in Ho, Rh at 1.0 Å, Ho at 1.9 Å, Rh at 2.9 Å, which ranks 0.64 J/m² behind: contact potential −3.30 eV and work of separation 1.80 J/m²"], "bonding": "shortest distance across 2.07 Å (Rh–O, the film's atom first); contacts within 1.17 times their covalent radii and 0.7 Å of both atoms' shortest: Rh–O 3.7 per nm² at 2.07–2.34 Å, Ho–O 7.4 per nm² at 2.11–2.26 Å, Rh–Mo 4.9 per nm² at 2.57–2.76 Å", "structure": {"cell_A": [[-8.232, 4.871, 0.0], [-8.369, -4.871, 0.0], [0.0, 0.0, 38.4]], "symbols": "O O Mo Mo O O O O Mo Mo O O O O Mo Mo O O O O Mo Mo O O O O Mo Mo O O O O Mo Mo O O O O Mo Mo O O O O Mo Mo O O O O Mo Mo O O O O Mo Mo O O O O Mo Mo O O O O Mo Mo O O O O Mo Mo O O O O Mo Mo O O O O Mo Mo O O Ho Rh Ho Rh Ho Rh Ho Rh Ho Rh Ho Rh Ho Rh Ho Rh Ho Rh Ho Rh Ho Rh Ho Rh Ho Rh Ho Rh Ho Rh Ho Rh Ho Rh Ho Rh Ho Rh Ho Rh Ho Rh Ho Rh Ho Rh Ho Rh", "substrate_atoms": 90, "positions_from_the_learned_potential_A": [[-10.91, 0.01, 7.37], [-11.92, 2.7, 7.67], [-6.16, 1.09, 8.72], [-4.8, -1.11, 8.82], [-7.83, 1.94, 9.59], [-9.24, 4.24, 9.65], [-10.61, 1.83, 10.04], [-3.63, -0.44, 10.11], [-9.01, 1.38, 11.14], [-10.31, 3.48, 11.2], [-7.43, 0.44, 12.08], [-8.68, 3.04, 12.19], [-10.11, 0.59, 12.5], [-11.56, 2.87, 12.58], [-6.2, 1.04, 13.54], [-4.86, -1.04, 13.61], [-7.76, 1.98, 14.52], [-9.22, 4.25, 14.6], [-10.63, 1.8, 14.94], [-3.65, -0.46, 15.05], [-8.97, 1.37, 15.96], [-10.33, 3.44, 16.01], [-7.39, 0.49, 16.92], [-8.71, 3.04, 17.02], [-10.1, 0.63, 17.45], [-11.51, 2.87, 17.54], [-6.12, 1.09, 18.49], [-4.92, -1.06, 18.44], [-7.8, 1.9, 19.27], [-1.18, -0.56, 19.36], [-5.37, 0.01, 7.37], [-6.39, 2.7, 7.67], [-9.0, -3.78, 8.72], [-7.5, 3.77, 8.82], [-10.67, -2.93, 9.59], [-12.08, -0.64, 9.65], [-5.08, 1.83, 10.04], [-14.7, -0.44, 10.11], [-3.47, 1.38, 11.14], [-13.15, -1.39, 11.2], [-1.9, 0.44, 12.08], [-11.52, -1.84, 12.19], [-4.58, 0.59, 12.5], [-6.03, 2.87, 12.58], [-9.04, -3.83, 13.54], [-7.56, 3.83, 13.61], [-10.59, -2.89, 14.52], [-12.05, -0.6, 14.62], [-5.1, 1.84, 14.96], [-14.7, -0.44, 15.05], [-3.46, 1.4, 15.95], [-13.13, -1.38, 16.04], [-1.86, 0.42, 16.9], [-11.48, -1.83, 17.04], [-4.48, 0.61, 17.43], [-6.0, 2.96, 17.55], [-9.07, -3.83, 18.25], [-7.63, 3.78, 18.41], [-10.42, -2.89, 19.36], [-12.16, -0.77, 19.41], [-16.44, 0.01, 7.37], [-9.22, -2.17, 7.67], [-11.7, 1.09, 8.72], [-10.34, -1.11, 8.82], [-5.13, -2.93, 9.59], [-6.54, -0.64, 9.65], [-7.92, -3.04, 10.04], [-9.17, -0.44, 10.11], [-6.31, -3.49, 11.14], [-7.61, -1.39, 11.2], [-12.97, 0.44, 12.08], [-5.98, -1.84, 12.19], [-7.41, -4.29, 12.5], [-8.86, -2.0, 12.58], [-11.74, 1.04, 13.54], [-10.4, -1.04, 13.61], [-5.05, -2.89, 14.52], [-6.52, -0.61, 14.6], [-7.93, -3.03, 14.96], [-9.18, -0.46, 15.06], [-6.27, -3.46, 15.94], [-7.59, -1.36, 16.04], [-12.96, 0.45, 16.96], [-5.92, -1.8, 17.0], [-7.34, -4.25, 17.43], [-8.75, -1.93, 17.59], [-11.77, 1.03, 18.39], [-10.38, -1.02, 18.54], [-5.21, -2.92, 19.27], [-6.65, -0.57, 19.39], [-9.88, 2.47, 31.03], [-3.02, 0.01, 29.99], [-0.25, 0.01, 29.1], [-9.9, 2.44, 28.2], [-3.02, 0.01, 27.15], [-0.26, 0.01, 26.2], [-9.9, 2.43, 25.19], [-2.99, 0.04, 24.19], [-0.27, 0.06, 23.33], [-9.96, 2.47, 22.4], [-2.71, 0.32, 20.79], [-16.29, 0.1, 20.7], [-5.77, 0.03, 31.03], [-7.14, 2.45, 29.99], [-4.37, 2.45, 29.1], [-5.79, 0.01, 28.2], [-7.14, 2.44, 27.15], [-4.37, 2.44, 26.2], [-5.79, 0.01, 25.19], [-7.15, 2.41, 24.28], [-4.39, 2.36, 23.23], [-5.68, 0.05, 22.3], [-7.25, 2.36, 21.3], [-4.75, 2.27, 20.36], [-14.07, 0.03, 31.03], [-7.21, -2.42, 29.99], [-4.44, -2.42, 29.1], [-14.09, 0.01, 28.2], [-7.2, -2.43, 27.15], [-4.44, -2.43, 26.2], [-14.08, 0.01, 25.2], [-7.16, -2.41, 24.19], [-4.43, -2.35, 23.28], [-14.18, 0.04, 22.44], [-6.84, -2.29, 20.77], [-12.04, 2.6, 20.64], [-9.95, -2.4, 31.03], [-11.32, 0.01, 29.99], [-8.55, 0.01, 29.1], [-9.97, -2.43, 28.2], [-11.32, 0.01, 27.15], [-8.56, 0.01, 26.2], [-9.98, -2.42, 25.2], [-11.34, -0.01, 24.29], [-8.55, -0.07, 23.22], [-9.88, -2.38, 22.36], [-11.49, -0.06, 21.37], [-8.98, -0.06, 20.49]], "relaxed_positions_A": [[-10.91, 0.01, 7.37], [-11.92, 2.7, 7.67], [-6.16, 1.09, 8.72], [-4.8, -1.11, 8.82], [-7.83, 1.94, 9.59], [-9.24, 4.24, 9.65], [-10.61, 1.83, 10.04], [-3.63, -0.44, 10.11], [-9.01, 1.38, 11.14], [-10.31, 3.48, 11.2], [-7.43, 0.44, 12.08], [-8.68, 3.04, 12.19], [-10.11, 0.59, 12.5], [-11.56, 2.87, 12.58], [-6.2, 1.04, 13.54], [-4.86, -1.04, 13.61], [-7.76, 1.98, 14.51], [-9.23, 4.25, 14.59], [-10.63, 1.8, 14.96], [-3.66, -0.46, 15.06], [-8.96, 1.37, 15.98], [-10.33, 3.44, 16.02], [-7.4, 0.49, 16.9], [-8.66, 3.06, 17.0], [-10.07, 0.65, 17.48], [-11.49, 2.89, 17.54], [-6.12, 1.08, 18.52], [-4.93, -1.04, 18.44], [-7.78, 1.95, 19.27], [-1.17, -0.56, 19.36], [-5.37, 0.01, 7.37], [-6.39, 2.7, 7.67], [-9.0, -3.78, 8.72], [-7.5, 3.77, 8.82], [-10.67, -2.93, 9.59], [-12.08, -0.64, 9.65], [-5.08, 1.83, 10.04], [-14.7, -0.44, 10.11], [-3.47, 1.38, 11.14], [-13.15, -1.39, 11.2], [-1.9, 0.44, 12.08], [-11.52, -1.84, 12.19], [-4.58, 0.59, 12.5], [-6.03, 2.87, 12.58], [-9.04, -3.83, 13.54], [-7.56, 3.83, 13.61], [-10.6, -2.89, 14.51], [-12.05, -0.61, 14.62], [-5.11, 1.83, 14.96], [-14.71, -0.45, 15.06], [-3.47, 1.41, 15.96], [-13.13, -1.39, 16.05], [-1.84, 0.44, 16.85], [-11.46, -1.83, 17.04], [-4.47, 0.64, 17.46], [-5.98, 2.95, 17.57], [-9.1, -3.82, 18.22], [-7.63, 3.83, 18.41], [-10.44, -2.93, 19.31], [-12.16, -0.76, 19.47], [-16.44, 0.01, 7.37], [-9.22, -2.17, 7.67], [-11.7, 1.09, 8.72], [-10.34, -1.11, 8.82], [-5.13, -2.93, 9.59], [-6.54, -0.64, 9.65], [-7.92, -3.04, 10.04], [-9.17, -0.44, 10.11], [-6.31, -3.49, 11.14], [-7.61, -1.39, 11.2], [-12.97, 0.44, 12.08], [-5.98, -1.84, 12.19], [-7.41, -4.29, 12.5], [-8.86, -2.0, 12.58], [-11.74, 1.04, 13.54], [-10.4, -1.04, 13.61], [-5.05, -2.89, 14.51], [-6.52, -0.61, 14.6], [-7.93, -3.03, 14.97], [-9.18, -0.46, 15.07], [-6.28, -3.46, 15.96], [-7.59, -1.36, 16.04], [-12.95, 0.46, 16.96], [-5.89, -1.79, 16.98], [-7.34, -4.23, 17.4], [-8.74, -1.93, 17.6], [-11.77, 1.04, 18.37], [-10.4, -0.99, 18.55], [-5.19, -2.91, 19.28], [-6.68, -0.59, 19.39], [-9.86, 2.48, 30.92], [-2.99, 0.02, 29.89], [-0.22, 0.03, 28.99], [-9.88, 2.46, 28.1], [-2.99, 0.02, 27.04], [-0.23, 0.02, 26.1], [-9.89, 2.44, 25.13], [-2.98, 0.06, 24.16], [-0.25, 0.07, 23.3], [-9.94, 2.53, 22.43], [-2.65, 0.35, 20.79], [-16.25, 0.08, 20.7], [-5.74, 0.05, 30.92], [-7.11, 2.46, 29.89], [-4.34, 2.46, 28.99], [-5.76, 0.02, 28.1], [-7.11, 2.46, 27.04], [-4.35, 2.46, 26.1], [-5.78, 0.03, 25.12], [-7.15, 2.43, 24.24], [-4.39, 2.37, 23.18], [-5.71, 0.05, 22.26], [-7.3, 2.33, 21.29], [-4.77, 2.2, 20.4], [-14.04, 0.05, 30.92], [-7.18, -2.41, 29.89], [-4.41, -2.41, 28.99], [-14.06, 0.02, 28.1], [-7.18, -2.41, 27.04], [-4.41, -2.41, 26.1], [-14.07, 0.02, 25.13], [-7.15, -2.39, 24.16], [-4.43, -2.32, 23.25], [-14.13, 0.05, 22.43], [-6.78, -2.32, 20.78], [-12.02, 2.63, 20.64], [-9.93, -2.39, 30.92], [-11.29, 0.02, 29.89], [-8.52, 0.03, 28.99], [-9.94, -2.41, 28.1], [-11.29, 0.02, 27.04], [-8.53, 0.02, 26.1], [-9.97, -2.4, 25.13], [-11.34, 0.01, 24.25], [-8.54, -0.07, 23.21], [-9.9, -2.38, 22.35], [-11.48, -0.03, 21.37], [-8.91, -0.32, 20.54]], "largest_force_eV_per_A": 0.069}, "run_times": ["structure search with the learned potential PET-MAD and D3 (138 atoms): 343 s on 16 vCPUs (AMD EPYC).", "r²SCAN+rVV10 relaxation of a slab in our DFT code, 5 runs (48 to 138 atoms): 47 to 892 s each on 16 vCPUs (AMD EPYC).", "r²SCAN+rVV10 single point of a slab in our DFT code, 5 runs (48 to 138 atoms): 37 to 717 s each on 16 vCPUs (AMD EPYC, Intel Xeon)."]}